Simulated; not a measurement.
{"title": "Diffusion of Hf through W₂C, by W vacancies", "series": ["Guests in W₂C, on the W site", "Hf in conducting carbides, on a metal's site"], "method": "Plane-wave PAW DFT in our DFT code, in a neutral periodic cell of the ideal crystal, of fixed size, at 0 K, with no zero-point energy or spin–orbit coupling. The learned potential PET-OMat-S 1.0 proposed starting structures, and gives none of the values. r²SCAN relaxed them with quicker settings: a 2×2×2 k-mesh, a smearing of 0.2 eV, coarser grids, larger cores for a host's late metals, and plane waves that fade out around 390 eV. r²SCAN's energies are single points at those structures, on a 6×6×6 mesh (interpolated from a coarser one) with that cutoff at 390 eV and a search for lower electronic and magnetic states, and are extrapolated from a smearing of 0.1 eV to none. PBEsol, RPBE and optB86b-vdW gave single points on the coarse mesh, with spin only where r²SCAN has moments and with those structures stretched to each one's own lattice, and take r²SCAN's correction for the mesh.", "search": "The potential found 29 forms and tried 130 paths between them. r²SCAN then made 23 relaxations, screened the saddles that could matter by single points, and made 28 climbing-image elastic bands, from bent starts. No saddle's vibrations were calculated. The search allows one vacancy, within 5.3 Å of the guest, and at most one host atom on a wrong site, so it leaves out clusters of vacancies. This is diffusion through the perfect lattice, while in a real film grain boundaries are often much faster.", "definitions": "The migration barrier is the highest saddle of the lowest path found on which the guest can travel without end, over the defect's lowest form. The pair has to travel as a whole, so the vacancy must also get round the guest, or leave it and come back. A binding energy is positive where the two attract. The activation energies are the highest saddle over the lone guest on its site, with and without the cost of making the vacancy, and hold at low temperature while few guests are paired. But where a vacancy costs less than the binding energy, most guests on these sites are paired in equilibrium, so the one with equilibrium vacancies counts from the pair, and equals the migration barrier. Clusters aren't allowed for. A guest that prefers another sort of site has to pay that difference too. A removed host atom goes to a reservoir at either of two limits. Each is where the host meets that pure element (body-centred cubic W; diamond) or, if that comes first, where the other element's vacancies cost nothing. Each method has its own limits, which are named as in r²SCAN. These are outer bounds, which ignore antisites, the host's other compounds and any that the guest would form. A relaxation volume is by how much the defect would swell the crystal at a fixed shape (which the bulk modulus also assumes), and directions are on the conventional cell's three axes.", "known_errors": "Against measurements, the main method's activation energies with equilibrium vacancies, taken at a pure element's chemical potential or midway between the two and not at these records' narrower limits, were 51% off on average (2.25 eV, and at worst 101% too high, for Mo in MoSi₂) for 10 cases in TiC, ZrC, NbC, NiAl, MoSi₂, TiSi₂, CoSi₂ and TiN, and 9 were too high. That misses our mark for the values. The other functionals erred alike. The cell's size and the search's limits explain a part. The rest, which wasn't tested, is probably that real samples are off stoichiometry, and diffuse by clusters of defects or along boundaries. So diffusion in a real film may be many decades faster. The barrier wasn't checked apart from the other terms. In tests, a final mesh 1.6 times as dense moved 9 barriers by 0.01 eV on average (0.4% of their size, and 0.03 eV at most), and 21 vacancies' formation energies by 0.03 eV on average (1.4% of their size, and 0.13 eV at most). Cells of twice the size moved 14 barriers by 0.09 eV on average (3.0% of their size, and 0.39 eV at most), and 12 vacancies' formation energies by 0.07 eV on average (2.3% of their size, and 0.29 eV at most). VASP in our DFT code's place moved 7 barriers by 0.01 eV on average (0.3% of their size, and 0.02 eV at most), and 4 vacancies' formation energies by 0.01 eV on average (0.3% of their size, and 0.02 eV at most). The search can miss a lower path or form. Of 53 routes that a test searched again, twice as hard and with other potentials, 4 ended with a saddle or a resting form over 0.1 eV lower, and 2 with one that much higher, by up to 23% of the barrier. Binding energies are less sure in proportion. The denser mesh moved 7 of them by 0.03 eV on average (9% of their size, and 0.06 eV at most), and the larger cells moved 10 by 0.04 eV (10%, and 0.14 eV at most).", "host": {"name": "W₂C", "structure": "ε-Fe₂N type, a hexagonal metal with half its octahedral holes filled", "space_group": "P-31m (162)", "r²SCAN lattice constants, Å": [5.226, 5.226, 4.745], "r²SCAN bulk modulus, GPa": 352, "supercell": "108 sites, at least 11.48 Å from their images", "formation energy, eV per atom": {"r²SCAN": -0.03, "PBEsol": -0.08, "RPBE": -0.05, "optB86b-vdW": -0.07}, "r²SCAN mean Bader charges, e": {"W": 0.89, "C": -1.78}, "r²SCAN chemical potentials, in eV from the pure elements'": {"W-rich": {"W": 0.0, "C": -0.08}, "C-rich": {"W": -0.04, "C": 0.0}}}, "values": {"migration barrier, eV": {"r²SCAN": 3.06, "PBEsol": 3.18, "RPBE": 3.04, "optB86b-vdW": 3.02}, "vacancy's formation energy, eV": {"against pure W": {"r²SCAN": 1.42, "PBEsol": 1.89, "RPBE": 1.39, "optB86b-vdW": 1.73}, "W-rich": {"r²SCAN": 1.42, "PBEsol": 1.87, "RPBE": 1.37, "optB86b-vdW": 1.7}, "C-rich": {"r²SCAN": 1.38, "PBEsol": 1.76, "RPBE": 1.31, "optB86b-vdW": 1.63}}, "activation energy with equilibrium vacancies, eV": {"W-rich": {"r²SCAN": 4.38, "PBEsol": 4.97, "RPBE": 4.32, "optB86b-vdW": 4.64}, "C-rich": {"r²SCAN": 4.34, "PBEsol": 4.87, "RPBE": 4.27, "optB86b-vdW": 4.57}}, "binding energy of the lowest pair, eV": {"r²SCAN": 0.1, "PBEsol": 0.08, "RPBE": 0.09, "optB86b-vdW": 0.08}, "activation energy at a fixed concentration of vacancies, eV": {"r²SCAN": 2.96, "PBEsol": 3.1, "RPBE": 2.95, "optB86b-vdW": 2.94}, "r²SCAN binding energy of a pair 5.17 Å apart, partly with the quicker settings, eV": 0.01, "the path's highest hop that moves the guest": {"in which": "the guest moves 2.87 Å", "its top over the lowest pair, eV": {"r²SCAN": 2.84, "PBEsol": 2.92, "RPBE": 2.78, "optB86b-vdW": 2.81}}, "directions": "That barrier is for travel within the (0 0 1) plane or any equivalent. A vacancy that goes further than 5.3 Å from the guest wasn't tried, and might open more directions at that barrier.", "migration barrier in all three dimensions (an upper bound), eV": {"r²SCAN": 3.24, "PBEsol": 3.37, "RPBE": 3.19, "optB86b-vdW": 3.21}, "agreement": "r²SCAN, PBEsol, RPBE and optB86b-vdW put the migration barrier from 3.02 to 3.18 eV, a spread of 5% of r²SCAN's value."}, "rates": {"about": "Each is log₁₀ of a rate in s⁻¹, as ν exp(−E/kT) with that functional's energy. ν is 2.9 THz, the frequency in a sine-shaped well of the limiting hop's r²SCAN height, length and mass. That leaves out the entropy and the number of equivalent hops, which can add two or more decades, and an error of 0.1 eV is 0.75 decades at 400 °C.", "one pair's passages over the highest saddle": {"100 °C": {"r²SCAN": -28.9, "PBEsol": -30.5, "RPBE": -28.5, "optB86b-vdW": -28.3}, "400 °C": {"r²SCAN": -10.5, "PBEsol": -11.4, "RPBE": -10.3, "optB86b-vdW": -10.1}, "800 °C": {"r²SCAN": -1.9, "PBEsol": -2.5, "RPBE": -1.8, "optB86b-vdW": -1.7}}}, "the lowest form, in r²SCAN": {"form": "The guest is on a site of W, 0.03 Å from its centre. Empty site: W (4.2 Å from the guest).", "guest's nearest atoms' distances, Å": {"C": [2.18, 2.19, 2.19]}, "guest's Bader charge, e": 1.67, "guest's Bader volume, Å³": 11.9, "guest's moment, μB": 0.0, "relaxation volume, Å³": 0.2, "atoms around the guest (x y z from it, Å)": "C -0.92 -1.59 1.16; C 1.79 0.02 -1.26; C -0.88 1.56 -1.26; W -1.74 -0.03 2.35; W 0.84 -1.52 2.35; W 0.89 1.53 2.35; W 0.89 1.54 -2.43; W -1.75 0.06 -2.49; W 0.93 -1.48 -2.49; W 2.65 -1.50 -0.07; W -2.63 1.54 -0.07; W 0.00 3.05 -0.02; W 2.65 1.52 -0.02; W 0.01 -3.13 0.02; W -2.72 -1.56 0.02"}, "the highest saddle, in r²SCAN": {"on a hop in which": "an atom of W moves 3.02 Å", "that atom's nearest atoms' distances, Å": {"C": [2.02, 2.22, 2.46], "W": [2.48]}, "guest's nearest atoms' distances, Å": {"C": [2.16, 2.22, 2.23]}, "guest's Bader charge, e": 1.69, "guest's Bader volume, Å³": 12.1, "guest's moment, μB": 0.0, "relaxation volume, Å³": 2.2, "atoms around the guest (x y z from it, Å)": "C -0.93 -1.53 1.21; C 1.73 0.08 -1.40; C -0.94 1.56 -1.29; W -1.85 0.02 2.23; W 0.82 1.59 2.31; W -0.01 -2.95 0.01; W 2.57 1.56 -0.11; W 0.80 -1.45 -2.54; W 0.79 1.57 -2.51; W -0.09 3.08 -0.09; W -1.82 0.07 -2.51; W -2.69 1.54 -0.10; W -2.73 -1.49 -0.08; W 2.75 -1.45 -0.41; W 2.04 -2.11 1.88"}, "path": {"about": "Energies here are r²SCAN's with the quicker settings, over form A, which is the lowest with the final ones. These hops can be repeated without end, and each round advances the guest by 4.53 Å along [1 -1 0] on average.", "forms": {"A": {"energy, eV": 0.0, "form": "The guest is on a site of W, 0.03 Å from its centre. Empty site: W (4.2 Å from the guest)."}, "B": {"energy, eV": 0.17, "form": "The guest is on a site of W, 0.04 Å from its centre. Empty site: W (3.0 Å from the guest)."}, "C": {"energy, eV": 0.1, "form": "The guest is on a site of W, 0.15 Å from its centre. Empty site: W (2.8 Å from the guest)."}, "D": {"energy, eV": 0.1, "form": "The guest is on a site of W, 0.04 Å from its centre. Empty site: W (5.2 Å from the guest)."}, "E": {"energy, eV": 0.21, "form": "The guest is on a site of W, 0.09 Å from its centre. Empty site: W (3.0 Å from the guest)."}, "F": {"energy, eV": 0.28, "form": "The guest is on a site of W, 0.09 Å from its centre. Empty site: W (2.9 Å from the guest)."}, "G": {"energy, eV": 0.37, "form": "The guest is on a site of W, 0.03 Å from its centre. Empty site: W (2.9 Å from the guest)."}}, "hops": [{"from": "A", "to": "B", "in which": "an atom of W moves 3.03 Å", "top, eV": 2.93}, {"from": "B", "to": "C", "in which": "an atom of W moves 2.8 Å", "top, eV": 2.26}, {"from": "C", "to": "D", "in which": "an atom of W moves 3.02 Å", "top, eV": 3.07}, {"from": "D", "to": "E", "in which": "an atom of W moves 2.81 Å", "top, eV": 2.18}, {"from": "E", "to": "F", "in which": "the guest moves 2.87 Å", "top, eV": 2.85}, {"from": "F", "to": "G", "in which": "an atom of W moves 2.91 Å", "top, eV": 3.0}, {"from": "G", "to": "G", "in which": "the guest moves 2.87 Å", "top, eV": 1.57}, {"from": "G", "to": "F", "in which": "an atom of W moves 2.91 Å", "top, eV": 3.0}, {"from": "F", "to": "E", "in which": "the guest moves 2.87 Å", "top, eV": 2.85}, {"from": "E", "to": "D", "in which": "an atom of W moves 2.81 Å", "top, eV": 2.18}, {"from": "D", "to": "C", "in which": "an atom of W moves 3.02 Å", "top, eV": 3.07}, {"from": "C", "to": "B", "in which": "an atom of W moves 2.8 Å", "top, eV": 2.26}, {"from": "B", "to": "A", "in which": "an atom of W moves 3.03 Å", "top, eV": 2.93}]}, "run_times": ["r²SCAN relaxation of the perfect supercell, in our DFT code (108 atoms): 67 s on 16 vCPUs (AMD EPYC).", "r²SCAN single points at the full cutoff, on the fine mesh with a search for lower electronic states, and on the coarse mesh, in our DFT code, 2 runs (107 to 108 atoms): 390 to 398 s each on 32 vCPUs (AMD EPYC, Intel Xeon).", "single points in PBEsol, RPBE, optB86b-vdW, in our DFT code, 2 runs (107 to 108 atoms): 149 to 164 s each on 8 vCPUs (AMD EPYC).", "relaxations of a reference crystal or molecule in each functional, in our DFT code, 8 runs (1 to 9 atoms): 4 to 70 s each on 8 vCPUs (AMD EPYC).", "a search for forms and paths with the learned potential PET-OMat-S 1.0, which only proposes structures (107 atoms): 1,052 s on 8 vCPUs (AMD EPYC).", "a stretch of the search for the lowest path, which is many r²SCAN relaxations and elastic bands, in our DFT code (107 atoms): 643 s on one H100.", "r²SCAN single points at the full cutoff, on the fine mesh with a search for lower electronic states, and on the coarse mesh, in our DFT code, 10 runs (107 to 108 atoms): 29 to 58 s each on one H100.", "single points in PBEsol, RPBE, optB86b-vdW, in our DFT code, 2 runs (107 to 108 atoms): 11 to 59 s each on one H100.", "a search for single sites' forms with the learned potential PET-OMat-S 1.0, which only proposes structures, 2 runs (107 to 108 atoms): 71 to 412 s each on 4 vCPUs (AMD EPYC).", "r²SCAN relaxations of one site, in our DFT code, 2 runs (107 to 108 atoms): 97 to 577 s each on 8 vCPUs (AMD EPYC, AMD EPYC 9755)."]}